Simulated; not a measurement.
{"formula": "Y3AgSn3", "space_group": "C2/m", "property": "plasma frequency and Fermi velocity", "method": {"name": "r²SCAN", "program": "The DFT code and BoltzTraP2 26.3.1", "known_error": "In our tests on 28 metals, its plasma frequencies missed the measured ones by 13% in the median and were mostly too high, most of all in the magnets Fe and FeSn, at 1.7 and 2.6 times the measured."}, "notes": ["BoltzTraP2 interpolated the bands from 3946 irreducible k-points. The sums over the Fermi surface are at 300 K, without spin–orbit coupling. The plasma frequency is Drude's, unscreened. All electrons are taken to have one mean free path λ, which isn't calculated. Correlations that make electrons heavier are left out."], "structure": {"cell": {"a": 11.371, "b": 4.56, "c": 14.83, "beta": 109.18}, "sites": [["Y", "4i", 0.0313, 0, 0.3818], ["Y", "4i", 0.0985, 0, 0.9227], ["Y", "4i", 0.2354, 0, 0.225], ["Ag", "4i", 0.2683, 0, 0.6106], ["Sn", "4i", 0.3654, 0, 0.4499], ["Sn", "4i", 0.3706, 0, 0.9242], ["Sn", "4i", 0.4841, 0, 0.7694]], "relaxed_in": "r²SCAN", "starting_structure": "a calculated one from the Alexandria database"}, "values": {"plasma_frequency_eV": 1.87, "rms_fermi_velocity_1e5_m_per_s": 2.64, "resistivity_times_mean_free_path_1e-16_ohm_m2": 42.2, "lowest_plasma_frequency_eV": 1.65, "highest_plasma_frequency_eV": 2.08, "resistivity_times_mean_free_path_along_best_axis_1e-16_ohm_m2": 32.4, "resistivity_times_mean_free_path_along_worst_axis_1e-16_ohm_m2": 53.6}, "ground_state": {"method": "r²SCAN", "program": "dft", "energy_above_hull_meV_per_atom": 43, "magnetic_order": "none"}, "notes_on_the_results": {"notes": ["The plasma frequency is 2.08 eV at 10° from c, 1.85 at 10° from the normal to the bc plane and 1.65 along b, with a root mean square of 1.87. On their own k-mesh, these sums have 0.50 states per eV and atom at the Fermi level.", "The resistivity times λ is 32.4 × 10⁻¹⁶ Ω m² at 3° from c, 46.4 at 3° from the normal to the bc plane and 53.6 along b, with a harmonic mean of 42.2."]}, "run_times": {"this_property": ["r²SCAN single point with band energies, 11 runs (14 atoms, 144 k-points): from 17 s (bands at 69 k-points) to 1.9 min (bands at 1,315 k-points) on 16 vCPUs, summing to 11 min.", "BoltzTraP2, band interpolation and Boltzmann transport, 4 runs (14 atoms, 8 bands): from 2 s (69 irreducible k-points) to 7 s (1,256 irreducible k-points) on 4 vCPUs (Intel Xeon), summing to 14 s.", "BoltzTraP2, band interpolation and Boltzmann transport (14 atoms, 8 bands, 3,946 irreducible k-points): 36 s on 32 vCPUs (Intel Xeon).", "Together these used 3.4 vCPU-hours."]}}